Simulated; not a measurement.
{"formula": "La(OH)Br2", "space_group": "P2_1/m", "property": "Bader charges", "method": {"name": "r²SCAN+rVV10, with Bader's analysis of the density", "program": "our DFT code", "known_error": "In our tests on over 100 crystals, our DFT code's and VASP's mean charges of an element differed by 0.01 e in the median, and by about 0.3 e at most, in perchlorates, where our DFT code's match a calculation with all the electrons."}, "notes": ["A Bader charge is not an oxidation state: in a salt it's usually smaller, and in an alloy it also counts how the atoms share the space.", "Our own script averages the atoms' charges, and gives any maximum of the density on a bond between two like atoms of a non-metal or metalloid to those atoms.", "The remaining notes are on the crystal's structure and ground state.", "The gap in r²SCAN+rVV10 is typically 20 to 30% too narrow, by our tests."], "caution": "The crystal's structure or ground state is in some doubt; see the notes after the results.", "structure": {"cell": {"a": 6.059, "b": 4.074, "c": 9.103, "beta": 113.26}, "sites": [["La", "2e", -0.0881, 0.25, 0.2292], ["O", "2e", 0.8867, 0.25, 0.7246], ["H", "2e", 0.712, 0.25, 0.6788], ["Br", "2e", 0.2928, 0.25, 0.5896], ["Br", "2e", 0.308, 0.25, 0.064]], "relaxed_in": "r²SCAN+rVV10", "starting_structure": "a calculated one from the Alexandria database"}, "values": {"mean_charges_e": {"La": 2.12, "O": -1.3, "H": 0.59, "Br": -0.71}, "mean_basin_volumes_Å3": {"La": 20.3, "O": 14.6, "H": 2.1, "Br": 33.1}}, "ground_state": {"method": "r²SCAN+rVV10", "program": "our DFT code", "energy_above_hull_meV_per_atom": 31, "magnetic_order": "none"}, "notes_on_the_results": {"notes": ["The remaining notes are on the crystal's structure and ground state.", "The crystal's relaxation moved far from the starting structure.", "The crystal's strongest bonds, judged by their lengths, formed layers before its relaxation, and now form a three-dimensional network."]}, "run_times": {"this_property": ["Our DFT code, r²SCAN+rVV10 single point with Bader charges (10 atoms, 200 k-points): 5 s on 16 vCPUs (AMD EPYC)."]}}